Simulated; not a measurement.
{"material": "amorphous Hf₅₉La₃₂Sr₉ oxide", "nominal_atomic_percent": {"Hf": 21.45, "La": 11.64, "O": 63.64, "Sr": 3.27}, "how_its_cells_were_made": "The learned potential PET-MAD-S 1.6 cooled 6 melts of about 103 atoms (starting temperature 4400 to 4500 K) at 97 to 300 K/ps, with its pressure corrected to DFT's, to 45% of their starting temperature, and then to 300 K in a few ps. VASP, in r²SCAN+rVV10 without spin, then relaxed each glass's atoms and volume at 0 K. Springs kept the hot anions from pairing. So fast a quench leaves more disorder than a real glass has, and the composition may really crystallise or unmix.", "cell": "Number 4 of 6. One cell's values scatter about the glass's.", "atoms_in_the_cell": {"Hf": 22, "La": 12, "O": 65, "Sr": 3}, "structure": {"method": "A learned potential's quench, last relaxed in r²SCAN+rVV10 by our DFT code.", "cubic_cell_side_angstrom": 11.344, "positions_angstrom": {"Hf": [[7.03, 3.08, 8.06], [9.88, 8.24, 6.66], [6.97, 8.88, 8.07], [1.38, 4.87, 3.2], [10.66, 10.84, 0.93], [7.61, 8.64, 0.01], [7.86, 0.23, 2.39], [6.54, 7.16, 5.52], [10.23, 4.6, 6.34], [4.98, 2.04, 2.4], [0.3, 4.61, 0.18], [4.91, 5.63, 8.54], [3.96, 8.81, 10.33], [4.1, 8.71, 7.08], [1.0, 2.63, 5.51], [1.68, 8.37, 1.67], [3.43, 3.57, 0.14], [2.58, 7.58, 4.49], [4.18, 4.43, 5.57], [7.31, 3.76, 4.35], [10.86, 9.4, 3.88], [9.59, 10.28, 9.23]], "La": [[5.49, 9.56, 3.61], [8.89, 0.57, 5.86], [10.64, 2.29, 9.16], [2.74, 3.18, 8.33], [5.84, 0.51, 10.06], [1.35, 7.32, 8.81], [9.17, 6.42, 2.8], [7.74, 3.18, 0.62], [2.06, 0.46, 3.0], [1.37, 10.61, 7.02], [9.0, 5.81, 9.47], [2.1, 0.44, 10.63]], "O": [[2.11, 8.09, 6.43], [5.15, 9.59, 8.69], [8.04, 7.83, 9.44], [5.74, 7.19, 7.52], [1.06, 0.71, 5.13], [7.52, 10.23, 9.7], [7.14, 11.18, 4.25], [5.18, 3.79, 1.13], [7.5, 2.34, 9.9], [8.14, 6.87, 0.71], [2.42, 9.59, 8.98], [9.05, 3.91, 7.91], [7.15, 9.82, 1.67], [3.05, 2.77, 5.95], [1.49, 9.38, 3.9], [7.48, 4.78, 2.54], [3.73, 4.86, 9.98], [7.44, 2.58, 6.04], [4.4, 0.39, 3.4], [8.85, 5.0, 4.89], [6.08, 1.29, 7.95], [3.25, 1.95, 1.47], [5.62, 8.02, 11.21], [6.04, 5.24, 5.24], [6.91, 7.56, 3.62], [8.63, 9.77, 7.35], [3.6, 10.44, 6.26], [0.44, 4.75, 5.0], [3.49, 8.27, 2.7], [2.38, 7.83, 11.26], [9.48, 9.54, 11.17], [9.12, 0.95, 0.96], [0.47, 3.56, 7.37], [5.25, 3.07, 4.13], [11.01, 0.03, 10.29], [6.75, 4.93, 9.2], [9.85, 11.01, 3.11], [10.91, 4.75, 2.12], [3.69, 7.36, 8.82], [4.06, 10.61, 11.13], [7.96, 2.22, 3.17], [9.85, 3.87, 10.96], [10.92, 8.97, 8.35], [4.47, 7.71, 5.18], [1.44, 2.85, 3.53], [3.11, 5.51, 4.19], [10.57, 6.37, 7.36], [11.34, 6.13, 10.38], [10.0, 7.79, 4.64], [3.85, 2.08, 10.14], [10.9, 8.75, 1.94], [1.49, 1.18, 8.37], [2.14, 4.76, 1.26], [3.33, 5.38, 7.12], [1.36, 3.24, 10.5], [9.59, 0.65, 8.1], [1.43, 10.26, 1.13], [10.28, 2.52, 5.4], [6.14, 9.22, 6.13], [8.11, 7.34, 6.73], [6.36, 1.2, 1.26], [5.2, 3.84, 7.44], [0.46, 1.16, 1.37], [1.16, 6.9, 3.1], [10.63, 10.02, 5.79]], "Sr": [[10.39, 2.39, 2.8], [5.11, 0.98, 5.83], [5.65, 6.26, 1.73]]}}, "density": {"method": "The volume that VASP's r²SCAN+rVV10 gave after the learned potential's quench.", "known_error": "It was 4% from the measured density (root mean square) in 45 oxide glasses and dense films.", "g_per_cm3": 7.85}, "thermal_conductivity": {"method": "Calculated by the harmonic theory of Allen and Feldman, in r²SCAN+rVV10 without spin, by our plane-wave PAW DFT code. That relaxed the cell's atoms again at its volume, to 0.003 eV/Å, and found its force constants by perturbation theory, at 500 eV and Γ. They were interpolated to 4×4×4 wavevectors, with the long-ranged forces of the Born charges. A mode's diffusivity sums its couplings to the others by the heat flux, and we gave that sum's delta function a Gaussian's standard deviation of 0.95 meV, which is four spacings of the lower half of the modes. The modes have Bose–Einstein statistics, and the structure is frozen at every temperature. Anharmonicity, the long free paths of sound waves, any electrons' heat and a film's interfaces are left out.", "known_error": "It usually reads low, and it failed its check on films. For about 55 bulk oxide glasses at room temperature, it gave a median 0.8 of the measured value, and 0.65 to 1.1 for eight in ten. About a quarter of those were measured as diffusivities, which we multiplied by our own heat capacities. For 19 oxide and nitride films the median was 0.8 too, but that range was 0.5 to 1.6, and it predicted the changes between one laboratory's films no better than assuming none. In–Zn and In–Ga–Zn oxides read 0.45 to 0.75, and no oxide of Hf or Zr could be checked. Other temperatures are nearly unchecked, and the cold values can be much lower still, as Si₃N₄'s was at 100 K.", "at_300_k_w_per_m_k": 0.733, "along_x_y_and_z_at_300_k_w_per_m_k": [0.754, 0.662, 0.784], "by_temperature_w_per_m_k": {"100 K": 0.397, "150 K": 0.529, "200 K": 0.623, "250 K": 0.688, "300 K": 0.733, "400 K": 0.788, "500 K": 0.817, "600 K": 0.835}}, "dielectric_response": {"method": "Perturbation theory in r²SCAN+rVV10 by our DFT code, on a shifted 2×2×2 mesh, with the ions' part from the harmonic modes at Γ. One soft mode can dominate that part in a cell.", "known_error": "These weren't themselves checked against measurements. In 356 oxide cells both constants were a median 2% above those of a method in VASP, whose static constant erred by about 25% against measured oxides. That one was 1.6 to 1.8 times too high for five of nine films with much La or Zr, and only 0.4 to 0.6 of the four highest measured constants, those of Nb₂O₅, SrTa₂O₆, LaLuO₃ and a bismuth borate.", "electronic_dielectric_constant": 4.13, "static_dielectric_constant": 20.4, "mean_born_charges_e": {"Hf": 4.77, "La": 4.19, "O": -2.51, "Sr": 2.56}}, "notes_on_the_results": {"remarks": ["1 of the 6 melts showed Bragg peaks at first, and ended amorphous only when cooled again, faster."]}, "run_times": ["r²SCAN+rVV10 relaxation, perturbation theory with a field and Allen–Feldman sums in our DFT code (102 atoms): 926 s on 16 vCPUs (AMD EPYC)."]}